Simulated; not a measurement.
{"formula": "Cr2Pt6B", "space_group": "Fm-3m", "property": "magnetic moments under pressure", "method": {"name": "r²SCAN, from cells of slightly less and more volume with the shape and atoms relaxed, at 0 K", "program": "dft", "known_error": "In our tests of r²SCAN on three strongly magnetic metals, the net moment's fall with pressure was within 12% of the measured one in two of them, but three times too small in YFe₂, and in 29 crystals whose d ln m/d ln V was 1 or more, another meta-GGA found no magnetic order in half, and typically differed by a factor of two in the rest."}, "notes": ["The values leave out spin–orbit coupling.", "The remaining notes are on the crystal's structure and ground state.", "r²SCAN puts the magnetic metals Cr, Fe and Co too low in energy beside many of their compounds, so one that has been made can seem unstable, most of all where that element is among its competing phases.", "r²SCAN can give a metal moments that are too large, or that the real one lacks, and can choose the wrong order."], "values": {"log_moment_slope_with_log_volume": 0.3, "hydrostatic_bulk_modulus_GPa": 222}, "structure": {"cell": {"a": 8.049}, "sites": [["Cr", "8c", 0.25, 0.25, 0.25], ["Pt", "24e", 0.2574, 0, 0], ["B", "4a", 0, 0, 0]], "relaxed_in": "r²SCAN", "starting_structure": "a calculated one from the Alexandria database"}, "ground_state": {"method": "r²SCAN", "program": "dft", "energy_above_hull_meV_per_atom": 33, "magnetic_order": "ferromagnetic"}, "notes_on_the_results": {"notes": ["With 2% less and more volume (steps of 0.02 in ln V), and the shape and atoms relaxed, in the same magnetic order, the pressure changes by +4.67 and −4.21 GPa, which is a bulk modulus of 222 GPa.", "The integral of the spin density's size, which is 0.93 μB per atom, changes by −0.61% when squeezed and by +0.60% when stretched, so d ln m/d ln V is 0.30. The net moment changes by −0.016 and +0.015 μB per formula unit."]}, "run_times": {"this_property": ["r²SCAN relaxation in a fixed cell, 3 runs (9 atoms, 9×9×9 k-mesh, spin-polarised): from 6 s (3 steps) to 15 s (1 step) on 16 vCPUs, summing to 34 s."]}}